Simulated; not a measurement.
{"formula": "Mg2MnAu9", "space_group": "P4/mmm", "property": "magnetocrystalline anisotropy and orbital moments", "method": {"name": "r²SCAN with spin–orbit coupling, in the projected form, by second variation, summed by tetrahedra", "program": "dft", "known_error": "On 20 ferromagnetic metals in our tests, given their measured structures and orders, it had the measured easy direction for 16 and the anisotropy constant within a factor of two for 10, but another order can reverse its sign. r²SCAN has no unique form for spins that can tilt. On 60 random magnets with small cells, in the DFT code but with smearing, older PAW data and coarser k-meshes, the spin–orbit part in its multicollinear form, which we trust less, differed from the projected form's by a median of 21%, and had the other sign for 6. In the projected form, second variation came within 10% of self-consistent runs for 56 of the 58 of those that had both."}, "notes": ["In the calculated order, spins are opposed in half of the Mn–Mn pairs at 4.10 Å and in all at 5.80 Å. The real crystal's pattern can be another.", "The anisotropy is for 0 K, and includes the dipolar energy. We haven't tested the orbital moments against measurements.", "An element's sites are numbered as they come in the structure.", "The remaining notes are on the crystal's structure and ground state.", "r²SCAN can give a metal moments that are too large, or that the real one lacks, and can choose the wrong order."], "caution": "Some of these results are doubtful; see the notes after them.", "values": {"anisotropy_constant_MJ_per_m3": 0.018, "anisotropy_energy_meV_per_magnetic_atom": 0.023, "easy_axis": "a", "hard_axis": "b", "direction_is_clear_of_the_k_point_error": false, "orbital_moments_μB": {"spins along a": {"Au4": 0.008}, "spins along c": {"Au4": 0.009}}}, "structure": {"cell": {"a": 4.099, "c": 12.319}, "sites": [["Mg", "2g", 0, 0, 0.333], ["Mn", "1a", 0, 0, 0], ["Au", "1c", 0.5, 0.5, 0], ["Au", "2e", 0, 0.5, 0.5], ["Au", "2h", 0.5, 0.5, 0.3325], ["Au", "4i", 0, 0.5, 0.1651]], "relaxed_in": "r²SCAN", "starting_structure": "a calculated one from the Alexandria database"}, "ground_state": {"method": "r²SCAN", "program": "dft", "energy_above_hull_meV_per_atom": 30, "magnetic_order": "antiferromagnetic"}, "notes_on_the_results": {"notes": ["Spin–orbit coupling is added to the collinear state by second variation. In r²SCAN the spin moments within atomic spheres are Mn ±4.40 μB.", "The easiest direction comes out as a. Spins along c cost 0.023 meV per magnetic atom more, and along b, the hardest, 0.409. The barrier between the first two is K = 0.0178 MJ/m³, to within about 0.0256 from the k-points and how they are summed. K is too near its error, so which direction is easier isn't settled. The order has less symmetry than the crystal, and this is for the domain whose spins are reversed by the shortest step along b and kept by that along a.", "In meV per magnetic atom, the energy along c less that along a is made of −0.0021 from spin–orbit coupling in second variation with smearing, −0.0044 from removing the smearing and +0.0295 from the dipolar fields between the atoms (without a sample's shape). Half the change in each element's spin–orbit energy is Mg −0.0002, Mn −0.0214, Au +0.0219. That splits what two elements cause together equally between them, and would add up to the first part if second order were exact. The shares leave out what removing the smearing adds, so they are at best a rough guide to which element causes the anisotropy.", "Orbital moments are means over a site's atoms, projected on orthogonalised (Löwdin) atomic orbitals, in second variation, and positive where parallel to the atom's spin.", "The elements' parts nearly cancel, so second variation may be far off a self-consistent result.", "The dipolar part is summed over the spin density of the run without spin–orbit coupling. It leaves out each atom's field on itself, taking an atom to be all the points that lie nearest to it. With touching spheres as the atoms, it would be +0.0291 meV per magnetic atom, in place of +0.0295.", "In its projected form, r²SCAN sees the spin density only along the direction that is being tested, so a tilt of the spins away from that direction has no exchange field.", "The finest k-mesh has 3,645 points. The directions' energies are summed on it by tetrahedra, which have no smearing but converge more slowly with the k-mesh. The density, the spin and orbital moments and the elements' shares have a Gaussian smearing of 0.1 eV. The PAW data and the cutoff, of 528 eV, are the defaults of the DFT code."]}, "run_times": {"this_property": ["r²SCAN single point (24 atoms, 135 k-points, spin-polarised): 73 s on 16 vCPUs (Intel Xeon).", "NumPy and SciPy, dipolar sum over the spin density: 30 s on 16 vCPUs (Intel Xeon).", "r²SCAN single point with force-theorem magnetic anisotropy, continued from the converged state, 2 runs (24 atoms, 135 k-points, spin-polarised): 15 min (1,080-point k-mesh for the non-self-consistent bands) and 33 min (3,645-point k-mesh for the non-self-consistent bands) on 16 vCPUs (Intel Xeon).", "Together these used 13 vCPU-hours."]}}